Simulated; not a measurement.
{"formula": "CuNiTe", "space_group": "F-43m", "property": "Bader charges", "method": {"name": "r²SCAN, with Bader's analysis of the density", "program": "our DFT code", "known_error": "In our tests on over 100 crystals, our DFT code's and VASP's mean charges of an element differed by 0.01 e in the median, and by about 0.3 e at most, in perchlorates, where our DFT code's match a calculation with all the electrons."}, "notes": ["A Bader charge is not an oxidation state: in a salt it's usually smaller, and in an alloy it also counts how the atoms share the space.", "Our own script averages the atoms' charges, and gives any maximum of the density on a bond between two like atoms of a non-metal or metalloid to those atoms.", "Electrons between the atoms, as in an electride, count as an atom's unless the density has a maximum there.", "The values leave out spin–orbit coupling."], "values": {"mean_charges_e": {"Cu": 0.22, "Ni": -0.1, "Te": -0.12}, "mean_basin_volumes_Å3": {"Cu": 13.1, "Ni": 12.2, "Te": 24.1}}, "structure": {"cell": {"a": 5.826}, "sites": [["Cu", "4a", 0, 0, 0], ["Ni", "4c", 0.25, 0.25, 0.25], ["Te", "4b", 0.5, 0.5, 0.5]], "relaxed_in": "r²SCAN", "starting_structure": "a calculated one from the Open Quantum Materials Database"}, "ground_state": {"method": "r²SCAN", "program": "our DFT code", "energy_above_hull_meV_per_atom": 63, "magnetic_order": "none"}, "run_times": {"this_property": ["Our DFT code, r²SCAN single point with Bader charges (3 atoms, 16×16×16 k-mesh): 11 s on 4 vCPUs (AMD EPYC)."]}}